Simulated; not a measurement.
{"material": "amorphous SiO₂/largely crystalline HfO₂ with an oxide layer of Ra", "family": "dipole layers between amorphous silica and largely crystalline hafnia", "design": {"dopant": "Ra", "codopant": null, "share": 50}, "added_cations_1e14_per_cm2": {"Ra": 7.26}, "method": "Learned potentials made this structure. NEP89 quenched the two films, and PET-MAD relaxed them, and then, with every mass set to 25 u, melted the middle of the stack at 5000 K, held it at 3200 K for 4.5 ps, cooled it to 1400 K in 9 ps and then to 100 K, and relaxed it. r²SCAN at 500 eV (PAW, Γ point, dipole correction) then relaxed it for up to 12 steps, towards 0.12 eV/Å. Atoms tagged 0 stayed where the potentials put them, and those tagged 2 moved as one body. The undoped stacks' and crystalline oxides' values were calculated beforehand in the DFT code, with the same PAW files. A threshold shift is the vacuum step of a blank, which is the same stack with a layer of HfO₂, less this stack's.", "check_against_measurements": "This method missed its check: for six elements, differences between mean shifts were 0.32 V off, where 0.25 was allowed and predicting no change gives 0.44. That supports a large change's direction, and not its size. The other quantities are unchecked. No measured shift was compared for Ra.", "limits": "There is no silicon channel, gate metal or fixed charge, and the layer was put at the interface by hand. The potentials have no explicit long-range electrostatics. PET-MAD's energies favour large dipoles more than r²SCAN's do, so it probably exaggerates differences between layers. The slab's free faces can set its gap. The melt's height is fixed by an assumed volume for each oxide, which the added thickness mostly repeats.", "note": "This is one small glass. Its step scatters from glass to glass by 0.6 to 1.2 V, depending on the layer, so only the mean of many is a prediction. A state's shares are as the DFT code divides it among the atoms, and another division would give other shares.", "zero_of_the_shifts": "The blank only adds HfO₂ to HfO₂, which should shift nothing, yet its vacuum step lies 0.26 ± 0.05 V from that of the stack with no layer, for an unknown cause. So the zero of these shifts is unsure by about that much, and those from the blank were mostly more negative than the measured ones.", "threshold_shift_of_all_cells_V": {"mean": -1.057, "standard_error": 0.083, "cells": 127, "mean_from_the_stack_with_no_layer": -0.793}, "r2SCAN": {"vacuum_step_hafnia_less_silica_eV": 1.829, "slab_gap_eV": 1.147, "highest_filled_state_shares": {"Si": 0.0, "O": 0.85, "Hf": 0.0, "Ra": 0.15}, "lowest_empty_state_shares": {"Si": 0.53, "O": 0.47, "Hf": 0.0, "Ra": 0.0}, "threshold_shift_V": -3.308, "largest_force_left_eV_per_angstrom": 0.119, "dopants": {"Ra": {"effective_coordination_number": 5.2, "oxygen_bond_angstrom": 2.733, "share_of_its_oxygens_on_Si": 0.23, "share_of_its_oxygens_on_Hf": 0.81}}, "Si_O_Si_bridges": 44, "oxygens_on_one_Si": 7, "O_O_bonds": 0}, "structure_from_the_learned_potentials": {"cell_angstrom": [10.5, 10.5, 30.0], "elements": "Si O Si O O O O O O Si O O Si O O O Si O O O Si O O O Si O O O O O Si O Si Si Si Si Si Si O O O O O Si Si O O O Si O O Si O Si Si O O Si O Si O O O O Si O O O O O Si O O Hf O O O O O O O O Hf Hf O Hf O O Hf O O O O O O O O O Hf Hf Hf Hf Hf Hf Hf O Hf O O O O O Hf Hf Hf Hf O O O Hf O O O Hf O O O Hf O O O O O Hf Hf O O O O Hf O Hf O O Ra Ra O O Ra O Ra Ra O Ra Ra O O O Ra O", "tags": "0010100110000100011111110000010100001110001101101101011001100100011011102112212211121121212121122212121112211112112122112222112222121221121212211111111111111111", "positions_angstrom": [[4.132, 8.754, 5.874], [2.688, 8.373, 5.172], [8.263, 3.385, 11.269], [7.721, 10.191, 6.235], [10.175, 6.802, 12.221], [3.812, 10.216, 6.482], [1.936, 1.716, 5.992], [2.837, 2.88, 10.44], [4.379, 8.715, 12.094], [5.612, 3.394, 6.586], [0.353, 2.418, 8.082], [10.269, 0.332, 6.588], [8.254, 7.881, 8.41], [9.378, 2.731, 10.301], [8.756, 3.938, 7.845], [3.432, 5.638, 8.292], [9.342, 2.672, 8.676], [1.505, 0.616, 10.454], [2.195, 7.18, 12.068], [6.847, 2.982, 10.478], [3.69, 7.431, 11.438], [6.309, 5.572, 9.852], [3.226, 3.943, 12.874], [1.094, 4.676, 11.664], [0.407, 1.832, 6.544], [3.043, 1.366, 8.262], [9.001, 9.326, 8.392], [4.945, 4.82, 6.163], [0.233, 7.231, 5.494], [1.241, 6.43, 9.82], [9.237, 6.753, 5.932], [3.529, 7.736, 9.855], [8.638, 3.799, 6.218], [2.546, 6.866, 8.917], [3.883, 5.871, 6.737], [1.753, 7.31, 6.02], [0.963, 6.284, 11.422], [6.974, 3.712, 13.804], [10.361, 10.47, 12.616], [9.83, 2.774, 5.717], [2.514, 5.866, 5.842], [5.71, 3.415, 8.19], [1.273, 2.238, 12.487], [1.192, 0.607, 12.094], [7.04, 8.724, 6.016], [5.779, 4.12, 12.787], [4.08, 0.529, 10.663], [8.46, 1.379, 8.198], [6.205, 4.047, 9.512], [8.089, 2.907, 12.79], [4.424, 7.41, 6.762], [7.47, 6.272, 10.888], [5.634, 8.903, 5.212], [4.446, 5.041, 13.008], [2.13, 3.439, 11.801], [9.16, 6.843, 7.555], [8.917, 5.226, 5.504], [2.873, 1.316, 9.879], [8.066, 7.43, 9.93], [3.354, 1.25, 6.693], [6.888, 8.104, 7.538], [8.446, 4.98, 11.136], [7.098, 3.296, 5.921], [4.581, 2.198, 6.182], [8.854, 0.055, 7.348], [2.582, 0.002, 12.792], [6.539, 2.839, 15.066], [1.863, 7.658, 7.639], [7.193, 6.937, 12.284], [4.419, 6.005, 11.662], [4.132, 10.365, 12.201], [8.114, 7.74, 5.269], [9.281, 1.538, 24.773], [7.008, 5.048, 19.53], [8.298, 8.29, 14.457], [6.472, 1.536, 24.824], [9.282, 5.04, 24.771], [3.308, 0.11, 19.033], [1.542, 3.287, 23.012], [4.037, 8.537, 24.774], [6.742, 3.205, 18.817], [9.974, 5.946, 15.274], [6.884, 1.258, 19.383], [0.076, 10.285, 24.4], [8.07, 5.124, 21.091], [4.104, 3.209, 20.739], [4.032, 1.543, 24.769], [5.35, 4.849, 20.675], [7.909, 1.538, 23.301], [8.353, 8.651, 21.078], [4.073, 6.786, 22.815], [3.374, 6.438, 18.921], [9.287, 8.539, 24.774], [9.285, 2.471, 16.359], [6.027, 6.766, 19.149], [4.029, 5.041, 24.775], [6.471, 5.036, 24.825], [4.066, 3.294, 22.815], [8.809, 6.586, 13.77], [5.326, 6.787, 24.4], [7.586, 3.129, 16.811], [2.66, 5.038, 23.299], [9.572, 6.58, 17.184], [7.082, 8.514, 19.536], [4.325, 6.705, 20.683], [6.792, 3.288, 23.011], [0.078, 6.787, 24.396], [2.84, 4.987, 21.145], [3.673, 8.612, 16.328], [5.344, 1.533, 20.678], [1.812, 1.283, 17.019], [9.318, 3.286, 22.817], [2.216, 4.864, 18.336], [1.864, 1.617, 18.967], [7.908, 5.038, 23.3], [4.317, 10.122, 20.68], [9.321, 10.286, 22.816], [1.222, 5.038, 24.822], [8.2, 1.457, 21.02], [9.407, 10.401, 20.751], [1.221, 1.536, 24.828], [6.478, 8.539, 24.826], [6.795, 10.286, 23.008], [5.321, 3.288, 24.398], [5.498, 8.42, 20.942], [8.329, 10.261, 19.056], [6.797, 6.789, 23.014], [5.329, 10.286, 24.399], [1.545, 10.288, 23.012], [4.071, 10.284, 22.817], [5.802, 10.021, 19.078], [9.321, 6.789, 22.814], [3.448, 3.203, 18.82], [2.664, 8.539, 23.3], [2.658, 1.538, 23.301], [2.712, 1.708, 21.118], [2.971, 8.499, 21.089], [1.548, 6.789, 23.006], [4.324, 5.898, 14.314], [0.072, 3.286, 24.401], [2.272, 5.064, 16.458], [7.913, 8.538, 23.302], [1.228, 8.536, 24.823], [0.128, 8.198, 16.678], [5.531, 6.91, 16.376], [1.951, 7.496, 14.843], [8.043, 5.046, 17.612], [8.125, 7.809, 17.893], [9.058, 10.214, 16.427], [0.442, 6.055, 18.52], [0.96, 3.158, 15.289], [7.736, 9.824, 12.311], [6.921, 1.282, 17.302], [0.059, 4.772, 20.93], [4.338, 0.544, 16.369], [0.867, 3.386, 18.875], [7.653, 5.037, 14.386], [5.319, 0.4, 13.081], [1.823, 8.521, 18.597], [0.516, 0.282, 19.713]]}, "structure_after_r2SCAN": {"cell_angstrom": [10.5, 10.5, 30.0], "elements": "Si O Si O O O O O O Si O O Si O O O Si O O O Si O O O Si O O O O O Si O Si Si Si Si Si Si O O O O O Si Si O O O Si O O Si O Si Si O O Si O Si O O O O Si O O O O O Si O O Hf O O O O O O O O Hf Hf O Hf O O Hf O O O O O O O O O Hf Hf Hf Hf Hf Hf Hf O Hf O O O O O Hf Hf Hf Hf O O O Hf O O O Hf O O O Hf O O O O O Hf Hf O O O O Hf O Hf O O Ra Ra O O Ra O Ra Ra O Ra Ra O O O Ra O", "tags": "0010100110000100011111110000010100001110001101101101011001100100011011102112212211121121212121122212121112211112112122112222112222121221121212211111111111111111", "positions_angstrom": [[4.132, 8.754, 5.874], [2.688, 8.373, 5.172], [8.335, 3.408, 11.274], [7.721, 10.191, 6.235], [10.301, 6.834, 12.17], [3.812, 10.216, 6.482], [1.936, 1.716, 5.992], [2.996, 2.938, 10.429], [4.549, 8.74, 11.96], [5.612, 3.394, 6.586], [0.353, 2.418, 8.082], [10.269, 0.332, 6.588], [8.254, 7.881, 8.41], [9.417, 2.722, 10.281], [8.756, 3.938, 7.845], [3.432, 5.638, 8.292], [9.342, 2.672, 8.676], [1.554, 0.738, 10.456], [2.364, 7.168, 12.038], [6.916, 3.002, 10.455], [3.828, 7.448, 11.362], [6.442, 5.582, 9.797], [3.484, 4.036, 12.852], [1.283, 4.687, 11.675], [0.407, 1.832, 6.544], [3.043, 1.366, 8.262], [9.001, 9.326, 8.392], [4.945, 4.82, 6.163], [0.233, 7.231, 5.494], [1.276, 6.432, 9.821], [9.237, 6.753, 5.932], [3.566, 7.757, 9.78], [8.638, 3.799, 6.218], [2.546, 6.866, 8.917], [3.883, 5.871, 6.737], [1.753, 7.31, 6.02], [1.103, 6.289, 11.448], [7.21, 3.815, 13.855], [10.426, 10.616, 12.587], [9.83, 2.774, 5.717], [2.514, 5.866, 5.842], [5.71, 3.415, 8.19], [1.573, 2.262, 12.574], [1.304, 0.67, 12.112], [7.04, 8.724, 6.016], [6.037, 4.237, 12.8], [4.153, 0.544, 10.603], [8.46, 1.379, 8.198], [6.24, 4.058, 9.517], [8.223, 2.941, 12.79], [4.424, 7.41, 6.762], [7.588, 6.289, 10.92], [5.634, 8.903, 5.212], [4.696, 5.161, 12.956], [2.35, 3.483, 11.846], [9.16, 6.843, 7.555], [8.917, 5.226, 5.504], [2.942, 1.368, 9.895], [8.112, 7.45, 9.919], [3.354, 1.25, 6.693], [6.888, 8.104, 7.538], [8.559, 4.984, 11.046], [7.098, 3.296, 5.921], [4.581, 2.198, 6.182], [8.854, 0.055, 7.348], [2.66, -0.101, 12.694], [6.794, 3.009, 15.161], [1.863, 7.658, 7.639], [7.379, 6.971, 12.306], [4.601, 6.036, 11.538], [4.221, 10.37, 12.142], [8.114, 7.74, 5.269], [10.142, 1.702, 24.802], [7.803, 5.231, 19.548], [8.56, 8.351, 14.548], [7.333, 1.7, 24.852], [10.143, 5.204, 24.8], [4.074, 0.293, 19.04], [2.403, 3.451, 23.041], [4.898, 8.7, 24.803], [7.629, 3.363, 18.859], [10.459, 6.109, 15.199], [7.676, 1.424, 19.404], [0.937, 10.449, 24.429], [8.887, 5.32, 21.084], [4.903, 3.39, 20.766], [4.893, 1.707, 24.798], [6.159, 4.995, 20.662], [8.77, 1.702, 23.329], [9.156, 8.814, 21.108], [4.934, 6.95, 22.843], [4.112, 6.61, 18.963], [10.149, 8.703, 24.803], [9.778, 2.668, 16.108], [6.775, 6.951, 19.226], [4.89, 5.204, 24.804], [7.332, 5.2, 24.854], [4.928, 3.458, 22.843], [9.132, 6.674, 13.863], [6.187, 6.951, 24.429], [8.147, 3.302, 16.763], [3.522, 5.202, 23.327], [10.217, 6.742, 17.179], [7.847, 8.696, 19.585], [5.122, 6.902, 20.698], [7.653, 3.451, 23.04], [0.94, 6.951, 24.425], [3.672, 5.15, 21.191], [4.289, 8.702, 16.362], [6.147, 1.728, 20.684], [2.467, 1.402, 17.086], [10.179, 3.45, 22.846], [2.927, 5.049, 18.404], [2.622, 1.797, 19.015], [8.77, 5.202, 23.329], [5.082, 10.324, 20.691], [10.182, 10.45, 22.845], [2.083, 5.202, 24.85], [8.967, 1.598, 21.076], [10.181, 10.576, 20.782], [2.083, 1.7, 24.856], [7.339, 8.703, 24.855], [7.656, 10.45, 23.037], [6.182, 3.452, 24.427], [6.295, 8.622, 21.005], [9.117, 10.437, 19.078], [7.658, 6.952, 23.042], [6.19, 10.45, 24.427], [2.406, 10.452, 23.041], [4.933, 10.448, 22.846], [6.573, 10.203, 19.126], [10.183, 6.953, 22.843], [4.197, 3.397, 18.866], [3.525, 8.702, 23.329], [3.519, 1.702, 23.33], [3.567, 1.827, 21.162], [3.783, 8.656, 21.101], [2.409, 6.953, 23.035], [4.625, 6.1, 14.19], [0.933, 3.45, 24.429], [3.138, 5.214, 16.539], [8.774, 8.702, 23.33], [2.09, 8.7, 24.852], [0.748, 8.331, 16.621], [5.797, 6.716, 16.579], [2.515, 7.722, 14.833], [8.631, 5.24, 17.506], [8.854, 7.962, 17.964], [9.707, 10.381, 16.442], [1.123, 6.205, 18.476], [1.65, 3.309, 15.48], [7.82, 9.827, 12.535], [7.602, 1.442, 17.308], [0.897, 5.084, 21.024], [5.044, 0.626, 16.487], [1.606, 3.546, 18.9], [7.979, 5.112, 14.382], [5.366, 0.451, 13.039], [2.512, 8.735, 18.566], [1.307, 0.48, 19.806]]}, "run_times": ["melt and quench of 2 cells with the learned potential PET-MAD, 64 runs (160 atoms): 1,939 to 7,159 s each on 4 vCPUs (AMD EPYC, Intel Xeon).", "r²SCAN relaxation, 127 runs (160 atoms): 325 to 2,593 s each on 16 vCPUs (AMD EPYC, Intel Xeon).", "HSE06 single point, 4 runs (160 atoms): 514 to 801 s each on 16 vCPUs (AMD EPYC, Intel Xeon)."]}